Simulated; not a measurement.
{"formula": "Na5TiCl8", "space_group": "Cmmm", "property": "effective masses", "method": {"name": "r²SCAN+U+rVV10 without spin–orbit coupling or phonons, as the bare bands' conductivity masses, averaged over each edge's carriers at 300 K", "program": "The DFT code and BoltzTraP2 26.3.1"}, "notes": ["A carrier's mass is the harmonic mean over directions.", "The distance to the next band is the least at one k-point, among the states within 0.1 eV of the edge.", "A density-of-states mass is that of one band with both spins which would hold as many carriers.", "The moments are held in their order, which a real crystal may have lost at 300 K. Another order, even of nearly the same energy, can halve or double a heavy mass.", "Values are capped at 50 mₑ. A heavier mass is only rough, and the interpolation's noise can make it far too light.", "These masses can depend strongly on the U, and with the same U two codes differed by a quarter in one of our tests. Real carriers in such a crystal may hop as small polarons, which are left out.", "Coordinates of k are in the reciprocal axes of the conventional cell.", "The remaining notes are on the crystal's structure and ground state.", "In our tests on five chlorides and bromides, the gap in r²SCAN with a U was up to 1.5 eV too narrow.", "r²SCAN+U+rVV10 can choose the wrong magnetic order, or give one to a crystal that really has none.", "A U can give moments to a compound with one d electron that really has none, as it does the metal SrVO₃, and VO₂, whose ions really pair."], "caution": "Some of these results are doubtful; see the notes after them.", "structure": {"cell": {"a": 7.755, "b": 11.046, "c": 7.837}, "sites": [["Na", "2a", 0, 0, 0], ["Na", "8m", 0.25, 0.25, 0.2423], ["Ti", "2d", 0, 0, 0.5], ["Cl", "4i", 0, 0.2459, 0], ["Cl", "4j", 0, 0.2251, 0.5], ["Cl", "8o", 0.2242, 0, 0.2824]], "relaxed_in": "r²SCAN+U+rVV10 (U = 1.4 eV on Ti)", "starting_structure": "a calculated one, made by putting other elements into a structure from the Materials Project or the Crystallography Open Database and relaxing it with the learned potential PET-OMat"}, "values": {"electron_mass_mₑ": 12, "electron_masses_by_direction_mₑ": {"along c": 11, "along a": 13, "along b": 13}, "electron_density_of_states_mass_mₑ": 4.7, "effective_density_of_conduction_states_at_300_K_per_cm3": 2.6e+20, "conduction_bottom_at": "Γ", "distance_to_the_next_conduction_band_of_its_spin_eV": 0.0, "distance_to_the_conduction_bottom_of_the_other_spin_eV": 0.66, "hole_mass_mₑ": 11, "hole_masses_by_direction_mₑ": {"along b": 5.8, "along a": 13, "along c": "over 50"}, "hole_density_of_states_mass_mₑ": 6.5, "effective_density_of_valence_states_at_300_K_per_cm3": 4.2e+20, "valence_top_at": "zone-boundary point k = (0, 0, 0.5)", "distance_to_the_next_valence_band_of_its_spin_eV": 1.56, "distance_to_the_valence_top_of_the_other_spin_eV": 1.61}, "ground_state": {"method": "r²SCAN+U+rVV10", "program": "dft", "energy_above_hull_meV_per_atom": 5, "magnetic_order": "ferromagnetic", "kind_of_order_is_decided_in_this_method": false}, "notes_on_the_results": {"notes": ["The valence band comes within 0.02 eV of its top at Γ too.", "Holes, whose edge lies at the zone-boundary point k = (0, 0, 0.5): 5.77 mₑ along b, 12.7 along a and 98 along c, with a harmonic mean of 11.4. Their band comes within 0.02 eV of that edge at Γ, where the gap counts as direct. Their density-of-states mass, that of one band with both spins which would hold as many carriers as all their valleys do, is 6.53 mₑ. At the edge's own wavevector, the next band of its spin lies 1.61 eV lower. Among the states within 0.1 eV of the edge, that vertical distance falls to about 1.56 eV. The other spin's edge lies about 1.61 eV lower.", "The remaining notes are on the crystal's structure and ground state.", "The magnetic order is undecided, since the lowest states are too close to rank with confidence.", "The gap depends on the order: in r²SCAN+U+rVV10 and on the same k-points, another state, with opposed spins and no net moment, has a gap that is 0.13 eV wider."], "on_the_method": {"known_error": "We have no test on magnets or on bands as narrow as its electrons' and holes', whose masses depend strongly on the functional and the U, and whose real carriers often hop as small polarons."}}, "run_times": {"this_property": ["r²SCAN+U+rVV10 single point with band energies, 4 runs (14 atoms, 144 k-points, spin-polarised): from 17 s (bands at 39 k-points) to 55 s (bands at 320 k-points) on 16 vCPUs (Intel Xeon), summing to 2.3 min.", "BoltzTraP2, band interpolation and Boltzmann transport (14 atoms, 3 bands, 87 irreducible k-points): 3 s on 4 vCPUs (Intel Xeon).", "Together these used 37 vCPU-minutes."]}}